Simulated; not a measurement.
{"molecule": "TeS2", "what": "The cross section and rate for the ionisation of tellurium disulfide by electrons, with its polarisability, in the gas", "formula": "S2Te", "about": "Each species is calculated as one molecule in vacuum, in its lowest form found. Molecules are chosen to fill series, and some have never been made.", "series": ["The ions of MS2, in the gas"], "method": {"structure": "The lowest form found of the neutral, a singlet, from starts that the learned potential OrbMol-v2 proposed. It was relaxed in ωB97X-D3(BJ), in PySCF.", "cross_section": "The binary-encounter-Bethe (BEB) model of Kim and Rudd (Phys. Rev. A 50, 3954), a formula with no fitted constant, on the binding and kinetic energies of Hartree–Fock orbitals from PySCF 2.15.1. Those are in def2-TZVP. The level with the largest share (73%) of the orbital that ωB97X-D3(BJ)'s ion lacks is moved to ωB97M-V's vertical ionisation energy, as is any that lies above that, and the others keep Hartree–Fock's energies, which are often too deep. The rates depend strongly on those levels, so they're rougher than the peak. It's the total over all the ions that a collision gives, but leaves out excitation followed by autoionisation. Orbitals of like energies are listed together. Atoms beyond Ne have that basis uncontracted, and SBKJC core potentials, after Huo and Kim (Chem. Phys. Lett. 319, 576). Ionisation from those cores is left out.", "on_G₀W₀'s_levels": "The same sum, on ωB97X-D3(BJ)'s orbitals in that basis, with their binding energies from PySCF's G₀W₀ (density-fitted, by analytic continuation), and with no level moved. Each estimates a band of the photoelectron spectrum, without spin–orbit coupling, though beyond about 20 eV a real band often breaks up into satellites. Levels that DFT puts deeper than 40 eV only keep DFT's energies, and are marked so. A level's make-up is Löwdin's, in the free atoms' orbitals. Each spin has levels of its own, which only roughly stand for the ion's multiplets.", "dipole_and_polarisability": "ωB97M-V without its VV10 term, in PySCF, with all electrons in x2c-TZVPPall and diffuse functions. The polarisability is the electronic part alone, from the dipole in small static fields."}, "checks_against_measurements": ["On 13 measured peak cross sections of main-group molecules (etchants, CO2 and halides of Si, Ga, Ge and Sn), BEB on Hartree–Fock's levels is off by a mean of 1.54 Å² (20.6%), and it misses the limits that were set beforehand (20% in values, 50% in their differences, and 85% of those with the right sign). Its mean signed error is -9.8%, and its largest is 3.71 Å². Its differences between related molecules are 38% off, and 10 of the 11 that are clearly not zero have the right sign. On those 13, BEB on G₀W₀'s levels is off by 22.7%, and misses the limits too. On 7 more (alcohols, oxides of nitrogen and C2H2), which are too few to judge, the two are off by 12.5% and 20.6%, or 16.1% and 19.5% with a rough value for SiMe4.", "The rates, and the cross sections away from the peak, aren't checked.", "On 240 measured photoelectron bands up to 20 eV, of 50 small closed-shell molecules with no metal (matched in order), G₀W₀ is off by a mean of 0.24 eV (1.6%) and at most 1.0 eV, which passes the limit of 3% that was set beforehand. On 58 measured first bands of closed shells, many with heavy atoms, G₀W₀ is off by a mean of 0.15 eV (1.3%) and at most 0.5 eV, which passes the limit of 3% that was set beforehand. Radicals' aren't checked.", "On 16 measured polarisabilities (of hydrides, halides, three metallocenes and OsO4), ωB97M-V is off by a mean of 0.31 Å³ (3.6%), which passes the limit of 6% that was set beforehand, as do its trends. It had no case like this one, so this counts as unchecked."], "doubts": ["Some of these results are doubtful; see the notes after them."], "vertical_ionisation_energy_eV": {"ωB97M-V": 9.31, "PBE0-D3(BJ)": 9.29, "r²SCAN-D4": 9.29, "B2GP-PLYP-D3(BJ)": 9.58, "CCSD(T)": 9.35}, "Hartree–Fock_orbitals_[binding_eV,kinetic_eV,electrons]": [[9.7, 14.6, 2], [10.0, 18.6, 2, "moved to the ionisation energy"], [10.4, 19.3, 2], [12.9, 14.8, 2], [13.2, 16.4, 2], [13.6, 17.6, 2], [19.7, 13.6, 2], [25.3, 11.8, 2], [28.0, 9.8, 2]], "BEB_cross_section_Å²": {"10 eV": 0.202, "12 eV": 1.31, "15 eV": 3.36, "20 eV": 6.39, "30 eV": 9.86, "50 eV": 11.9, "70 eV": 11.9, "100 eV": 10.9, "200 eV": 7.98, "500 eV": 4.39, "1000 eV": 2.59}, "its_peak": {"eV": 57, "Å²": 12.0}, "BEB_rate_coefficient_for_Maxwellian_electrons_m³_per_s": {"kT = 2 eV": {"value": 6.1e-16, "with_the_methods'_highest_and_lowest_ionisation_energies": [5.7e-16, 6.1e-16]}, "kT = 3 eV": {"value": 4.3e-15, "with_the_methods'_highest_and_lowest_ionisation_energies": [4.1e-15, 4.3e-15]}, "kT = 5 eV": {"value": 2.4e-14, "with_the_methods'_highest_and_lowest_ionisation_energies": [2.3e-14, 2.4e-14]}, "kT = 10 eV": {"value": 1e-13, "with_the_methods'_highest_and_lowest_ionisation_energies": [1e-13, 1.1e-13]}}, "on_G₀W₀'s_levels": {"G₀W₀_levels_[binding_eV,kinetic_eV,electrons,make-up]": [[9.5, 18.7, 6, "92% S 3p"], [11.8, 13.5, 2, "50% S 3p, 49% Te 5p"], [12.2, 14.7, 2, "47% S 3p, 43% Te 5p"], [12.8, 17.4, 2, "62% S 3p, 24% Te 5p"], [17.8, 13.8, 2, "48% S 3s, 33% Te 5s"], [21.3, 12.0, 2, "80% S 3s"], [23.8, 9.3, 2, "45% Te 5s, 42% S 3s"]], "BEB_cross_section_Å²": {"10 eV": 0.275, "12 eV": 1.52, "15 eV": 4.03, "20 eV": 7.35, "30 eV": 11.2, "50 eV": 13.4, "70 eV": 13.1, "100 eV": 12.0, "200 eV": 8.71, "500 eV": 4.76, "1000 eV": 2.8}, "its_peak": {"eV": 55, "Å²": 13.4}, "BEB_rate_coefficient_for_Maxwellian_electrons_m³_per_s": {"kT = 2 eV": 7.3e-16, "kT = 3 eV": 5.1e-15, "kT = 5 eV": 2.8e-14, "kT = 10 eV": 1.2e-13}, "agreement": "Its first level, at 9.45 eV, is 1% above ωB97M-V's vertical ionisation energy. Its peak is 11% above that on Hartree–Fock's levels, and its rate at kT = 3 eV is 18% above theirs."}, "in_ωB97M-V": {"dipole_moment_D": 2.35, "mean_polarisability_Å³": 13.3}, "atoms_in_ωB97X-D3(BJ)_Å": "Te 0.000 0.000 0.000; S -2.048 -0.671 0.472; S 1.002 -1.434 -1.345", "notes_on_the_results": {"doubts": ["In the reference determinant of CCSD(T), TeS2 is a mixture of spins (⟨S²⟩ is 0.41, against 0.00 for a pure singlet), which makes CCSD(T) less sure.", "In the reference determinant of CCSD(T), TeS2⁺ at the neutral's structure is a mixture of spins (⟨S²⟩ is 1.08, against 0.75 for a pure doublet), which makes CCSD(T) and B2GP-PLYP-D3(BJ) less sure."]}, "run_times": ["ωB97X-D3(BJ) relaxations of a neutral species, with its vibrations, and its single points in four functionals and with spin–orbit coupling, and its ions at that structure, its Hartree–Fock orbitals and its dipole in small fields, in PySCF (3 atoms): 471 s on 4 vCPUs (AMD EPYC).", "ωB97X-D3(BJ) single points of a neutral and its cation, with the neutral's Hartree–Fock orbitals and G0W0 levels, in PySCF (3 atoms): 54 s on 4 vCPUs (AMD EPYC)."]}